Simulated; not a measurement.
{"series": "The residual resistivity of Al (fcc) with Sn on sites of Al", "what_changes": "their number", "about": "These values are gathered from the members' own records, and the series may have further members that aren't given here. A pair of members is compared in the methods that have both. The methods disagree on it if two put it in opposite orders, each by more than any stated margin, and it's otherwise too close to tell if one is within that margin. Signs are counted likewise. A percentage is null where the mean size is within the margin. Agreement between methods doesn't show that they're right.", "quantities": [{"quantity": "the residual resistivity, in µΩ·cm", "methods_and_checks": ["The Kubo–Greenwood formula on plane-wave DFT in VASP, with our own extrapolation from an added scattering rate η to none, in three random supercells of about 200 sites, with their atoms at rest after relaxations by a learned potential and then PBEsol. The cells' scatter leaves a value unsure by several per cent or more, in all the methods alike, so close members' order is unsure. We didn't calculate whether a crystal would hold so much disorder. We compared about 680 of our results with about 3 defects for each 100 sites, in PBEsol, with the dilute limit by another method and program, which they needn't match exactly. In hosts with ample carriers, about 530 defects with no spin gave a median of 0.99 times that limit, with four fifths between 0.78 and 1.22 times, and all between 0.3 and 2.5. Another 70 weak scatterers, whose limit is under 5 µΩ·cm, gave 0.8 to 2.3 times, and 34 that were run with spin 0.2 to 1.9. In semimetals and other hosts with few carriers, 46 gave 0.1 to 3.3 times. That leaves out the cases that we call unresolved and ten whose guests lay in another place, and no larger amount was compared. The functionals share these errors, so their spread is no bound on them. This method narrowly passed its lab check on crystals. r²SCAN (or PBEsol, for three with moments) was off by a factor of 1.32 on average, where our limit for passing is 1.35, against the measured residual resistivities of 21 crystals with 2 to 26% of vacancies or solutes. It gave 0.6 to 1.3 times the measured value, but 3.5 times for one nitride whose perfect crystal is unstable. It put in the right order all ten pairs that differ only in amount, and whose measured values differ by over 20%. None had interstitials or exchanged atoms, and none was of NiAl, TiN, Ru, Mo, Rh or Ir."], "members": [{"member": "5.8 for each 100 of all its sites", "r²SCAN": 2.2, "PBEsol": 2.1, "LDA": 2.1}, {"member": "12.0 for each 100 of all its sites", "r²SCAN": 3.9, "PBEsol": 3.5, "LDA": 3.5}, {"member": "25.0 for each 100 of all its sites", "note": "In the relaxation up to 52% of a cell's atoms on sites moved by over 0.6 Å, so the lattice has partly rebuilt itself, and the name says only how it began. A cell changed its shape by 11%, which a film's surroundings might not allow.", "r²SCAN": 20.0, "PBEsol": 17.8, "LDA": 18.0}], "agreement": {"margin": 2.0, "all methods": {"on_each_member's_sign": {"agree": 3, "disagree": 0}, "on_each_pair's_order": {"agree": 2, "disagree": 0, "too_close_to_tell": 1}}, "PBEsol against r²SCAN": {"on_each_member's_sign": {"agree": 3, "disagree": 0}, "on_each_pair's_order": {"agree": 2, "disagree": 0, "too_close_to_tell": 1}, "mean_difference": -0.9, "mean_absolute_difference_as_percent_of_the_mean_size": 10.3, "mean_absolute_difference_in_changes_between_members_as_percent_of_their_mean_size": 11.8}, "LDA against r²SCAN": {"on_each_member's_sign": {"agree": 3, "disagree": 0}, "on_each_pair's_order": {"agree": 2, "disagree": 0, "too_close_to_tell": 1}, "mean_difference": -0.833, "mean_absolute_difference_as_percent_of_the_mean_size": 9.6, "mean_absolute_difference_in_changes_between_members_as_percent_of_their_mean_size": 10.7}}}]}